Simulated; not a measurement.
{"formula": "Tl2BaMoBr8", "space_group": "P2/m", "property": "magnetic ground state among collinear orders", "method": {"name": "r²SCAN+U+rVV10 (U = 2.7 eV on Mo)", "program": "dft", "known_error": "On oxides and halides with a U in our tests, it told rightly whether a magnet has a net moment or is an antiferromagnet in 158 of 184, missed measured ordered moments by 0.3 μB on average, and gave an order to 10 of 11 that really have none. Its competing phases and elements may have used any of our builds. Put on one zero, their energies agreed within 0.13 meV per atom in nine of ten, but about one magnetic run in fifty ended in another state."}, "notes": ["The moments are spins alone, and a site's is that within a sphere whose radius is about 0.4 of its atom's shortest bond. That holds only a third to three quarters of a 4d or 5d ion's spin.", "A label such as Br1 counts that element's sites, in the structure's order.", "The values with spin–orbit coupling rest on a further run, with no atom moved and the spins started along c. All the others leave it out.", "The polarisation is averaged over about 0.1 eV."], "caution": "Some of these results are doubtful; see the notes after them.", "values": {"magnetic_order": "ferromagnetic", "kind_of_order_is_decided_in_this_method": true, "net_moment_μB_per_formula_unit": 2.0, "magnetisation_T": 0.057, "site_moments_μB": {"Tl": -0.08, "Mo": 2.15, "Br1": -0.09, "Br2": -0.1, "Br3": -0.03}, "spin_polarisation_at_fermi_level_percent": 90, "with_spin_orbit": {"sizes_of_spin_moments_μB": {"Mo": 2.15}, "net_spin_moment_μB_per_formula_unit": 2.01}, "without_it_on_the_same_k_points": {"sizes_of_spin_moments_μB": {"Mo": 2.15}, "net_spin_moment_μB_per_formula_unit": 2.0}, "list_of_orders": [{"order": "parallel spins", "energy_meV_per_magnetic_atom": 0}, {"order": "spins opposed in none of the Mo–Mo pairs at 6.26 Å, none at 7.80 Å and all at 9.07 Å", "energy_meV_per_magnetic_atom": 9.7}, {"order": "spins opposed in all of the Mo–Mo pairs at 6.26 Å, all at 7.80 Å and all at 9.07 Å", "energy_meV_per_magnetic_atom": 38}, {"order": "spins opposed in all of the Mo–Mo pairs at 6.26 Å, all at 7.80 Å and none at 9.07 Å", "energy_meV_per_magnetic_atom": 41}]}, "structure": {"cell": {"a": 6.264, "b": 9.073, "c": 7.801, "beta": 113.5}, "sites": [["Tl", "2i", 0, 0.2616, 0], ["Ba", "1g", 0.5, 0, 0.5], ["Mo", "1h", 0.5, 0.5, 0.5], ["Br", "2m", -0.0522, 0, 0.2382], ["Br", "2n", 0.0575, 0.5, 0.3091], ["Br", "4o", 0.4607, 0.2962, 0.7253]], "relaxed_in": "r²SCAN+U+rVV10 (U = 2.7 eV on Mo)", "starting_structure": "a calculated one from the Alexandria database"}, "ground_state": {"method": "r²SCAN+U+rVV10", "program": "dft", "energy_above_hull_meV_per_atom": 94}, "notes_on_the_results": {"notes": ["By their coarse meshes of k-points, the list's energies can be several meV off.", "The crystal's relaxation moved far from the starting structure.", "This is the lowest state found from 14 collinear starts. The list's distances and energies, per Mo, are from rougher runs with fewer k-points, on the structure relaxed from parallel spins. With the two compared states relaxed and with the full k-points, the best other state lies 11.9 meV per Mo higher. The list leaves out further states, from +59 up.", "The electrons with a U may settle in several states, and this is the lowest that a search found in this cell.", "The ground state's Fermi level lies about 0.5 eV below a gap of about 2.0 eV, with 1 hole between them for every 12 atoms. The minority spin has a gap of 3.01 eV, with the Fermi level within 0.05 eV of its lower edge.", "The crystal comes out as a metal with its U, which suits insulators: a U favours moments, and an order of charges or orbitals that would open a gap can be missed."]}}